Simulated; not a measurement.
{"formula": "Ti4WPd3", "space_group": "P4/mmm", "property": "optical response and colour of a metal", "method": {"name": "r²SCAN", "program": "dft", "known_error": "In our tests on 21 metals, its reflectance near 633 nm missed the measured one by 4 percentage points in the median, but by 19 to 28 in copper, TiN and AuAl₂, and in an earlier test by 38 in VN."}, "notes": ["The spectrum is that of independent particles, without local fields or spin–orbit coupling. The free electrons' damping isn't calculated, but taken as 0.1 eV. The transitions between bands are smeared by 0.1 eV, and their lifetimes, which would smooth peaks and dips, are left out.", "A reflectance is a flat surface's at normal incidence, and the colour is that of its mirror reflection in daylight. They and ε are means over polarisations. The film is free-standing and has that mean ε, and the sunlight is AM1.5G. The sphere is far smaller than the wavelength, and a value for a range is a mean over photon energy.", "These are the figures of the magnetic order that is given, and can change much with that order. The plasma energy and colour can be far off if the moments are false.", "The lowest plasmon is taken as the first energy at which ε₁ rises through zero with an ε₂ under 2, or under 5 if that zero is sharp. The strongest peak of energy loss can lie far higher. Over 8 eV ε₁ often grazes zero, so the plasmon can be many eV wide, and another zero could have counted. Its energy hasn't been tested against measurement.", "The remaining notes are on the crystal's structure and ground state.", "r²SCAN can give a metal moments that are too large, or that the real one lacks, and can choose the wrong order."], "structure": {"cell": {"a": 3.088, "c": 13.266}, "sites": [["Ti", "2g", 0, 0, 0.1174], ["Ti", "2g", 0, 0, 0.3722], ["W", "1c", 0.5, 0.5, 0], ["Pd", "1d", 0.5, 0.5, 0.5], ["Pd", "2h", 0.5, 0.5, 0.2424]], "relaxed_in": "r²SCAN", "starting_structure": "a calculated one from the Alexandria database"}, "values": {"unscreened_plasma_energy_of_free_electrons_eV": 3.94, "least_unscreened_plasma_energy_over_polarisations_eV": 2.82, "polarisation_of_plasmon_and_onset": "across c", "lowest_plasmon_eV": 11.78, "interband_onset_eV": null, "reflectance_percent": {"450 nm": 45, "550 nm": 53, "633 nm": 56, "650 nm": 56}, "permittivity_at_633_nm": {"ε1": -2.8, "ε2": 19}, "interband_ε2": {"0.5 eV": 120, "0.75 eV": 62, "1 eV": 38, "1.25 eV": 29, "1.5 eV": 23, "2 eV": 18, "3 eV": 12, "5 eV": 11}, "plasmonic_quality_−ε1/ε2_at_633_nm": 0.15, "colour_CIELAB": {"L*": 78, "a*": 0, "b*": 8, "C*": 8}, "sunlight_absorbed_by_an_opaque_piece_percent": 38, "daylight_through_a_10_nm_film_percent": 27, "width_of_hyperbolic_range_eV": 0.0, "absorption_of_a_small_sphere_in_water_um2_per_um3": {"400 to 700 nm": 17, "700 to 1350 nm": 5.2}, "mean_interband_ε2_from_800_to_2500_nm": 48}, "ground_state": {"method": "r²SCAN", "program": "dft", "energy_above_hull_meV_per_atom": 53, "magnetic_order": "antiferromagnetic"}, "notes_on_the_results": {"notes": ["The free electrons' plasma energy is 3.94 eV (4.4 across c and 2.8 along c). The plasmon is given for light polarised across c, where the crystal conducts best. That polarisation's ε₁ first rises through zero at 2.72 eV, but with an ε₂ of 13 that is too damped to count as a plasmon. The lowest zero that is sharp, or has little loss, is the plasmon at 11.78 eV.", "Up to 8 eV, the mean ε₂ of the transitions between bands has a local peak of 17 at 4.2 eV. For light polarised across c, the ε₂ of the transitions between bands is already over 1 at 0.3 eV, the lowest energy that is looked at, so no onset is given. A clear window, in which it stays under 1 just above the plasmon, is looked for only where the plasmon lies under 5 eV.", "At 633 nm, by axis, ε is −4.9 + 19i across c and 1.5 + 18i along c. Depending on the polarisation, it reflects 58% across c and 51% along c, a contrast of 7 points.", "The absorption of a small sphere of it in water has no strong, clear peak between 0.5 and 5 eV, but rises to 48 μm² per μm³ by 5 eV. The sphere's plasmon needs ε₁ near −3.5 and a small ε₂.", "From 2.15 eV to 2.71 eV, ε₁ is negative for one polarisation and positive for another, and that is the widest of several such stretches. But to count as hyperbolic it has to be larger in size than ε₂ in both, and no such range is 0.05 eV wide. Within that stretch it comes nearest at 2.56 eV, where ε is −1.8 + 13i across c and 1.9 + 14i along c."]}, "run_times": {"this_property": ["r²SCAN single point with independent-particle optics (8 atoms, 676 k-points, 338-point k-mesh for the optics, 139 bands, k·p interpolation between the k-points, spin-polarised): 3.8 min on 4 vCPUs (AMD EPYC)."]}}